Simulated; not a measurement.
{"formula": "CuC6H8O4·2H2O", "space_group": "P-1", "property": "a calculation that gave no result", "of": {"calculation": "magnetocrystalline anisotropy", "settings": {"functional": "r2SCAN", "self-consistent": false}}, "method": {"name": "magnetocrystalline anisotropy, for the crystal as relaxed in r²SCAN+rVV10", "program": "dft"}, "notes": ["The remaining notes are on the crystal's structure and ground state.", "r²SCAN binds monovalent Cu in oxides too weakly against divalent Cu and the metal, by about 0.1 eV for each Cu atom in our test against measurement. So it makes Cu₂O unstable against CuO and Cu, though the real one is stable.", "Without a U, the gap in r²SCAN+rVV10 of a compound with moments on an open d shell can be several times too narrow.", "r²SCAN+rVV10 can choose the wrong magnetic order, or give one to a crystal that really has none."], "caution": "The crystal's structure or ground state is in some doubt; see the notes after the results.", "structure": {"cell": {"a": 3.719, "b": 4.735, "c": 11.396, "alpha": 82.76, "beta": 83.28, "gamma": 85.82}, "sites": [["Cu", "1a", 0, 0, 0], ["H", "2i", 0.1258, 0.7912, 0.4415], ["H", "2i", 0.2328, 0.6719, 0.6606], ["H", "2i", 0.2209, 0.4032, 0.3063], ["H", "2i", 0.2307, 0.3931, 0.0963], ["H", "2i", 0.3274, 0.2925, 0.5225], ["H", "2i", 0.4283, 0.0955, 0.1485], ["C", "2i", -0.0468, 0.5004, 0.3326], ["C", "2i", 0.0557, 0.3843, 0.5482], ["C", "2i", 0.1505, 0.2765, 0.7662], ["O", "2i", 0.0061, 0.6923, 0.1285], ["O", "2i", 0.376, 0.0777, 0.7448], ["O", "2i", 0.3348, 0.2041, 0.0755]], "relaxed_in": "r²SCAN+rVV10", "starting_structure": "a measured one from the Crystallography Open Database"}, "ground_state": {"method": "r²SCAN+rVV10", "program": "dft", "energy_above_hull_meV_per_atom": 115, "magnetic_order": "ferromagnetic", "kind_of_order_is_decided_in_this_method": false}, "notes_on_the_results": {"notes": ["The anisotropy is not settled, since second variation couldn't be solved, and self-consistent runs alone aren't made for an order of so low a symmetry. The finest k-mesh has 60 points, with a smearing of 0.05 eV.", "The remaining notes are on the crystal's structure and ground state.", "Its volume ends 7% smaller than in the measured structure from which it began. The calculation leaves out thermal and zero-point expansion.", "The magnetic order is undecided, since the lowest states are too close to rank with confidence.", "The gap depends on the order: in r²SCAN+rVV10 and on the same k-points, another state, with opposed spins and no net moment, has a gap that is 0.20 eV wider."]}, "run_times": {"this_calculation": ["r²SCAN single point with force-theorem magnetic anisotropy, stopped by an error (25 atoms, 60 k-points, spin-polarised): 31 s on 16 vCPUs (AMD EPYC).", "r²SCAN single point (25 atoms, 60 k-points, spin-polarised): 16 s on 16 vCPUs (AMD EPYC).", "pymatgen, Ewald sums of magnetic dipoles: 1 s on 4 vCPUs (AMD EPYC).", "Together these used 13 vCPU-minutes."]}}